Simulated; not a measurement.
{"formula": "LiCuIn2Te4", "space_group": "I-4", "property": "spin–orbit splittings at the band edges", "method": {"name": "r²SCAN with spin–orbit coupling", "program": "dft", "known_error": "In our tests on 11 semiconductors with no atom heavier than tellurium, r²SCAN's split-off energies were typically 5% under the measured ones (in Carrier and Wei, arXiv:cond-mat/0403409), while its gaps are usually too narrow, and its spin splittings have had only one test against measurement (Sakano et al., arXiv:1205.3005)."}, "notes": ["The bands, and so the gap, were made self-consistent with spin–orbit coupling, with no atom moved.", "The remaining notes are on the crystal's structure and ground state.", "r²SCAN+rVV10 puts Cu's and Ag's filled d levels too high, so such a compound's gap is typically 0.6 to 1.1 eV too narrow, and can close.", "With spin–orbit coupling a gap in r²SCAN+rVV10 is usually too narrow, so it needn't be nearer the real one than the gap without."], "structure": {"cell": {"a": 6.281, "c": 12.6}, "sites": [["Li", "2a", 0, 0, 0], ["Cu", "2c", 0, 0.5, 0.25], ["In", "2b", 0, 0, 0.5], ["In", "2d", 0, 0.5, 0.75], ["Te", "8g", 0.2273, 0.2592, 0.129]], "relaxed_in": "r²SCAN+rVV10", "starting_structure": "a calculated one from the Materials Project"}, "values": {"r²SCAN_gap_without_the_coupling_eV": 1.08, "r²SCAN_gap_with_the_coupling_eV": 0.88, "valence_top_at": "Γ", "conduction_bottom_at": "Γ", "valence_split_off_energy_eV": 0.55, "valence_spin_splitting_meV": 0, "conduction_spin_splitting_meV": 0, "conduction_spin_splitting_coefficient_α_eV_Å": 0.11}, "ground_state": {"method": "r²SCAN+rVV10", "program": "dft", "energy_above_hull_meV_per_atom": 6, "magnetic_order": "none"}, "notes_on_the_results": {"notes": ["Without the coupling, the valence edge at Γ has three levels within 1.0 meV. With it, the second pair of levels there lies under 1 meV lower than the first, and the third 546 meV lower. That fits one threefold level which the crystal field has split, with a split-off energy of 545 meV, though the levels' orbitals weren't examined.", "Without the coupling, the conduction edge isn't a threefold level that lies clear of the other bands, so it gets no split-off energy.", "Spins at the valence edge: the band's two branches lie within 1 meV of each other. At Γ the level is fourfold, or nearly, so no one linear coefficient describes it.", "Spins at the conduction edge: the band's two branches lie within 1 meV of each other. Near Γ they part by 2αk, with a linear coefficient α of 0.11 eV Å across [0 0 1] and next to nothing along it. The spins turn the opposite way to k as k goes round the point, in Dresselhaus's pattern. Their component along any one axis makes up at most 50% of their squared length, with each direction of k weighted by its splitting squared. Rashba's pattern makes up 0% of the spins' squared length, with the same weights."]}, "run_times": {"this_property": ["r²SCAN single point, 2 runs (8 atoms): 22 s (36 k-points) and 27 s (144 k-points) on 4 vCPUs.", "r²SCAN single point with band energies, 2 runs (8 atoms, 36 k-points): 18 s (bands at 3 k-points) and 31 s (bands at 49 k-points) on 4 vCPUs.", "r²SCAN+SOC single point with band energies (8 atoms, 36 k-points, with a search for the band edges over many further k-points): 40 s on 16 vCPUs (Intel Xeon).", "Together these used 17 vCPU-minutes."]}}